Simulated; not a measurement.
{"film": "amorphous In–Zn oxide (In:Zn = 1:3)", "defect": "one added H", "method": "Plane-wave PAW DFT in VASP 6.6.1, with the potentials In_d, Ga_d_GW, Zn, O and H, at 450 eV, in a periodic amorphous cell of about 72 metal atoms, made self-consistent at the one k-point (¼, ¼, ¼). Each run begins with a rough one in PBEsol, which in a charged cell gives a BRMIX warning, as it starts from neutral atoms. Every run is a single point at a structure that r²SCAN relaxed in our DFT code, in a cell that a learned potential had quenched. A defect's structure is a minimum from a search about one site. It needn't be the lowest there, nor its charge the stable one. The cell has one defect for about 100 O, and a uniform background cancels any charge. Its O are matched to the perfect film's by the least movement, which also names any vacant site, and a distance from the defect is from the nearest of that site and its H. The O K edge is the absorption of X-rays by one O's 1s electron, in the dipole approximation, as the mean of three polarisations. The cell is made self-consistent, without spin, with a whole 1s electron or half of one taken from that O and from the cell, in the meta-GGA r²SCAN or LAK. With that density held, the empty levels are found at four special k-points. A line's energy is its level, plus the cost in total energy of the whole hole in the same functional, plus one constant for each method, which puts crystalline ZnO's highest peak at 537.6 eV, the median of seven published spectra, which span 1.1 eV. Lines are Gaussians, 1 eV wide at half height, and there are no vibrations or excitations of a second electron. Everything is for 528 to 548 eV. The edge is where the cross-section first reaches 0.25 Mb, the mean energy is weighted by it, and a peak is a maximum that stands out by 3% of the highest. An initial-state shift is the depth of r²SCAN's 1s level with no hole, less the mean in the perfect cell. For that, the levels of the half of the atoms that lie furthest from the defect are aligned with the perfect cell's. The O is the hydroxyl's, or at a vacancy the one within 4 Å whose level the vacancy changes most, up or down. It's compared with the O at the same site of the perfect film. A film's spectrum would be the mean over all its O. The initial-state shifts aren't corrected for the charged defect's periodic images or background. In, Ga and Zn count as bonded to O within 2.65, 2.35 and 2.5 Å, and to H within 2.45, 2.2 and 2.25, and H to O within 1.3.", "film's_making": "The film is modelled by 7 cubic, periodic and stoichiometric cells of 153 atoms, with no surface and no hydrogen of their own. A learned potential cooled each from a melt, at 30 K/ps from 1,900 to 700 K, at no pressure. Most compositions were cooled more slowly, but those like this one then tend to crystallise. 3 more of this film's cells were dropped for beginning to crystallise. r²SCAN relaxed the cells to zero pressure, though a cube keeps a shear stress of about 1 GPa, and aged them: it put a vacancy (neutral, and +2) or a proton at each O, or a hydride beside each metal atom, relaxed, undid that and relaxed again, and kept any form that was over 0.04 eV lower with no O–O or metal–metal bond. A wider search can still find lower ones. A sputtered or ALD film isn't made so, and its structure may differ.", "known_errors": "At three sites in r²SCAN with a whole hole, a 3×3×3 mesh in place of the four k-points changed the cross-section by 1% on average, and moved the edge and peaks by at most 0.1 eV, though a faint peak can come or go. No larger cell was tried, and no second code has repeated a spectrum.", "lab_check": "Six measured peaks of crystalline β-Ga₂O₃, In₂O₃ and Mg(OH)₂ were compared with our nearest ones. On the scale that we had fixed beforehand, from the highest peaks of ZnO and MgO, r²SCAN's with a whole hole were 1.0 eV off on average, or 30% of the peaks' spacing, which misses our bar of 15%. That matched different peaks of MgO, so after seeing the spectra we set the scale here on ZnO alone. On it the miss is 0.5 eV (15%) with a whole hole in either functional, which is no fresh test. Half a hole does as well on the oxides, but gives no separate first peak in the hydroxide. The heights weren't checked, and we found no measured spectrum of a film like these or of a defect.", "series": "O K edges: added H atoms in amorphous In–Zn oxide (In:Zn = 1:3)", "cell": {"name": "cell 3, site 128, from a later search", "atoms_with_no_defect": "In18 Zn54 O81", "side_Å": 12.39, "film's_density_g/cm³": 6.03}, "charge": "+1", "hydrogen_is": "a hydroxyl", "atoms_within_4_Å_of_the_defect_or_described_below,_by_their_numbers_in_this_cell,_xyz_in_Å": "H 153: 0.00 0.00 0.00; O 129: -0.60 -0.74 0.19; O 74: -0.19 1.95 0.39; Zn 61: -1.13 -0.01 2.05; Zn 56: -1.56 -0.78 -1.64; Zn 66: 0.61 -2.43 -0.20; O 84: 1.68 -1.42 -1.38; Zn 55: 1.09 2.36 -1.01; O 108: -2.56 0.99 -1.44; In 1: -1.89 2.67 -0.48; Zn 19: 3.20 -0.32 -1.15; O 80: 0.03 1.17 3.23; Zn 68: 0.25 2.77 2.09; O 115: 1.49 -2.76 1.52; O 86: -0.69 -0.93 -3.34; O 93: 2.83 1.65 -1.38; O 109: -3.14 -0.17 1.82; Zn 51: 2.89 -1.52 1.66; Zn 26: -3.66 -0.11 -0.06; O 98: -1.11 -1.69 3.12; O 125: -3.20 -1.68 -1.17; Zn 30: 1.30 -1.62 -3.19; O 85: 0.38 2.30 -3.04; O 104: 3.84 -0.11 0.74; O 150: -0.60 -3.89 -0.55; Zn 48: 3.26 1.35 1.87", "about_this_form": ["The film doesn't go back once this defect is undone, so its changes include a lasting rearrangement."], "O": "atom 129", "is": "a hydroxyl's O", "neighbours_(and_how_many_O_each_metal_has)": "Zn at 2.06 Å (4 O), Zn at 2.07 Å (4 O), Zn at 2.12 Å (4 O); H at 0.972 Å", "from_the_defect_Å": 0.97, "in_the_perfect_film": "Zn at 1.97 Å (4 O), Zn at 1.99 Å (4 O), Zn at 2.01 Å (5 O), Zn at 2.02 Å (4 O)", "moved_from_there_Å": 0.18, "initial-state_shift_in_r²SCAN_eV": 0.61, "of_which_the_change_from_the_perfect_film_eV": 1.08, "absorption_in_the_perfect_film": {"cross-section_in_Mb_at_every_0.5_eV_from_528_eV": {"r²SCAN, whole hole": "0.00 0.00 0.00 0.00 0.01 0.04 0.12 0.24 0.42 0.69 0.89 0.83 0.68 0.59 0.52 0.51 0.56 0.68 0.88 0.98 0.85 0.72 0.68 0.66 0.62 0.56 0.51 0.53 0.56 0.55 0.57 0.54 0.43 0.36 0.33 0.34 0.33 0.35 0.39 0.38 0.35", "r²SCAN, half a hole": "0.00 0.00 0.00 0.02 0.04 0.10 0.18 0.30 0.47 0.72 0.89 0.82 0.71 0.62 0.55 0.54 0.61 0.77 0.95 1.04 0.99 0.93 0.85 0.79 0.71 0.64 0.63 0.67 0.67 0.74 0.76 0.63 0.50 0.45 0.43 0.40 0.41 0.46 0.46 0.42 0.38", "LAK, whole hole": "0.00 0.00 0.00 0.00 0.02 0.06 0.14 0.28 0.48 0.74 0.84 0.72 0.62 0.56 0.50 0.50 0.56 0.70 0.88 0.94 0.80 0.67 0.64 0.62 0.60 0.53 0.49 0.51 0.54 0.53 0.55 0.52 0.41 0.34 0.33 0.33 0.33 0.35 0.38 0.37 0.35"}, "peaks_in_eV_(and_Mb)": {"r²SCAN, whole hole": "533.1 (0.90), 537.4 (0.98), 543.1 (0.57), 547.1 (0.39)", "r²SCAN, half a hole": "533.0 (0.90), 537.5 (1.04), 542.8 (0.77), 546.7 (0.47)", "LAK, whole hole": "532.9 (0.84), 537.4 (0.95), 543.1 (0.55), 547.1 (0.38)"}, "edge_eV": {"r²SCAN, whole hole": 531.55, "r²SCAN, half a hole": 531.32, "LAK, whole hole": 531.42}, "mean_energy_eV": {"r²SCAN, whole hole": 538.77, "r²SCAN, half a hole": 538.96, "LAK, whole hole": 538.71}}, "absorption_with_the_defect": {"cross-section_in_Mb_at_every_0.5_eV_from_528_eV": {"r²SCAN, whole hole": "0.00 0.00 0.00 0.00 0.00 0.00 0.00 0.01 0.03 0.08 0.16 0.27 0.43 0.71 1.08 1.30 1.13 0.83 0.70 0.73 0.95 1.21 1.30 1.22 1.06 0.85 0.65 0.50 0.42 0.39 0.36 0.35 0.37 0.40 0.42 0.39 0.35 0.33 0.30 0.28 0.30", "r²SCAN, half a hole": "0.00 0.00 0.00 0.00 0.00 0.00 0.00 0.02 0.04 0.09 0.14 0.20 0.32 0.51 0.77 0.96 0.90 0.75 0.65 0.70 0.92 1.10 1.25 1.39 1.46 1.37 1.13 0.86 0.68 0.57 0.51 0.49 0.53 0.58 0.54 0.46 0.42 0.38 0.34 0.33 0.38", "LAK, whole hole": "0.00 0.00 0.00 0.00 0.00 0.00 0.00 0.01 0.03 0.09 0.17 0.29 0.46 0.75 1.10 1.28 1.10 0.81 0.68 0.70 0.89 1.16 1.26 1.17 1.01 0.82 0.64 0.50 0.42 0.38 0.35 0.34 0.36 0.39 0.41 0.39 0.36 0.33 0.30 0.27 0.28"}, "peaks_in_eV_(and_Mb)": {"r²SCAN, whole hole": "535.5 (1.30), 539.0 (1.30), 544.9 (0.42)", "r²SCAN, half a hole": "535.6 (0.97), 540.0 (1.46), 544.5 (0.58)", "LAK, whole hole": "535.5 (1.28), 538.9 (1.26), 545.0 (0.41)"}, "edge_eV": {"r²SCAN, whole hole": 533.42, "r²SCAN, half a hole": 533.74, "LAK, whole hole": 533.35}, "mean_energy_eV": {"r²SCAN, whole hole": 539.22, "r²SCAN, half a hole": 539.94, "LAK, whole hole": 539.19}}, "change_from_the_perfect_film_eV": {"edge": {"r²SCAN, whole hole": 1.88, "r²SCAN, half a hole": 2.42, "LAK, whole hole": 1.93}, "mean energy": {"r²SCAN, whole hole": 0.46, "r²SCAN, half a hole": 0.99, "LAK, whole hole": 0.48}}, "run_times": ["r²SCAN ground state, with core levels and field gradients, in VASP, 2 runs (153 to 154 atoms): 362 to 473 s each on 16 vCPUs (AMD EPYC).", "r²SCAN single point with a core hole, and its absorption at that density, in VASP, 2 runs (153 to 154 atoms): 1,318 to 1,365 s each on 16 vCPUs (AMD EPYC).", "r²SCAN single point with half a core hole, and its absorption at that density, in VASP, 2 runs (153 to 154 atoms): 1,302 to 2,055 s each on 16 vCPUs (AMD EPYC, Intel Xeon).", "LAK single point with a core hole, and its absorption at that density, in VASP, 2 runs (153 to 154 atoms): 1,022 to 1,370 s each on 16 vCPUs (Intel Xeon).", "LAK ground state, with core levels and field gradients, in VASP, 2 runs (153 to 154 atoms): 437 to 482 s each on 16 vCPUs (AMD EPYC, Intel Xeon)."]}